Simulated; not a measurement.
{"material": "amorphous SiO₂/largely crystalline HfO₂ with an oxide layer of 75% Ti and 25% Pr", "family": "dipole layers between amorphous silica and largely crystalline hafnia", "design": {"dopant": "Ti", "codopant": "Pr", "share": 25}, "added_cations_1e14_per_cm2": {"Pr": 1.81, "Ti": 5.44}, "method": "Learned potentials made this structure. NEP89 quenched the two films, and PET-MAD relaxed them, and then, with every mass set to 25 u, melted the middle of the stack at 5000 K, held it at 3200 K for 4.5 ps, cooled it to 1400 K in 9 ps and then to 100 K, and relaxed it. r²SCAN in our DFT code at 500 eV (PAW, Γ point, dipole correction) then relaxed it for up to 12 steps, towards 0.12 eV/Å. Atoms tagged 0 stayed where the potentials put them, and those tagged 2 moved as one body. The undoped stacks' and crystalline oxides' values were calculated beforehand in our DFT code, with the same PAW files. A threshold shift is the vacuum step of a blank, which is the same stack with a layer of HfO₂, less this stack's. The learned potential is poor for open 4f shells, so it melted La in place of Pr, and only the DFT relaxation tells the two apart. There Pr is trivalent, with its 4f electrons held in the core, so their levels are left out of the gap.", "check_against_measurements": "This method missed its check: for six elements, differences between mean shifts were 0.32 V off, where 0.25 was allowed and predicting no change gives 0.44. That supports a large change's direction, and not its size. The other quantities are unchecked. No measured shift was compared for Pr. Measured with Ti alone, in other stacks: about +0.25 V for 1 nm of its oxide (Maeng et al., Applied Physics Letters 96, 082905, 2010).", "limits": "There is no silicon channel, gate metal or fixed charge, and the layer was put at the interface by hand. The potentials have no explicit long-range electrostatics. PET-MAD's energies favour large dipoles more than r²SCAN's do, so it probably exaggerates differences between layers. The slab's free faces can set its gap. The melt's height is fixed by an assumed volume for each oxide, which the added thickness mostly repeats.", "note": "This is one small glass. Its step scatters from glass to glass by 0.6 to 1.2 V, depending on the layer, so only the mean of many is a prediction. A state's shares are as our DFT code divides it among the atoms, and another division would give other shares.", "caution": "Some of these results are doubtful; see the notes after them.", "zero_of_the_shifts": "The blank only adds HfO₂ to HfO₂, which should shift nothing, yet its vacuum step lies 0.26 ± 0.05 V from that of the stack with no layer, for an unknown cause. So the zero of these shifts is unsure by about that much, and those from the blank were mostly more negative than the measured ones. This layer's mean shift is negative from the blank and positive from the stack with no layer, so the calculation doesn't show which way it moves a threshold.", "threshold_shift_of_all_cells_V": {"mean": -0.144, "standard_error": 0.068, "cells": 127, "mean_from_the_stack_with_no_layer": 0.122}, "r2SCAN": {"vacuum_step_hafnia_less_silica_eV": -1.472, "slab_gap_eV": 3.188, "highest_filled_state_shares": {"O": 0.94, "Si": 0.03, "Hf": 0.0, "Ti": 0.03, "Pr": 0.0}, "lowest_empty_state_shares": {"O": 0.22, "Si": 0.01, "Hf": 0.02, "Ti": 0.75, "Pr": 0.01}, "threshold_shift_V": -0.077, "largest_force_left_eV_per_angstrom": 0.105, "dopants": {"Pr": {"effective_coordination_number": 6.79, "oxygen_bond_angstrom": 2.546, "share_of_its_oxygens_on_Si": 0.14, "share_of_its_oxygens_on_Hf": 0.93}, "Ti": {"effective_coordination_number": 4.31, "oxygen_bond_angstrom": 1.875, "share_of_its_oxygens_on_Si": 0.35, "share_of_its_oxygens_on_Hf": 0.73}}, "Si_O_Si_bridges": 43, "oxygens_on_one_Si": 10, "O_O_bonds": 0}, "structure_from_the_learned_potentials": {"cell_angstrom": [10.5, 10.5, 29.0], "elements": "O O Si O O O O O O O Si O O O Si Si O O Si Si O O Si Si O O Si O Si Si O Si Si Si Si Si O Si Si O Si O Si O O O O O Si O O O O O O Si O O O O O O O Si O O Si O O O O O Hf O O Hf O O O O O Hf Hf Hf O Hf O O O O Hf O O O Hf O O Hf Hf O O O O O O O Hf O O O Hf Hf Hf O O O O O O O O Hf O O O Hf Hf Hf O Hf O Hf O O Hf O O O O Hf Hf Hf O O O O O O O O Ti O Pr O Ti O Ti O Ti O O Ti O Pr Ti O O", "tags": "01011101001011010000100101111100011100000000010100001111011111011111100021121221221111222221221111221121121221112112212122112112122221121122122111111111111111111111111", "positions_angstrom": [[8.918, 8.432, 8.315], [3.507, 9.679, 12.544], [9.775, 1.052, 7.082], [7.619, 9.959, 10.048], [0.841, 8.131, 12.5], [5.442, 0.612, 11.026], [4.837, 8.443, 7.913], [6.995, 5.706, 15.224], [6.283, 1.078, 8.529], [0.777, 1.049, 6.494], [0.02, 9.272, 11.703], [5.702, 6.305, 5.485], [0.822, 10.302, 10.73], [4.976, 6.645, 9.929], [7.134, 6.383, 6.357], [3.485, 8.88, 13.982], [3.78, 4.45, 5.23], [2.109, 9.531, 5.369], [1.842, 8.138, 6.211], [5.511, 2.351, 7.884], [2.704, 9.845, 15.067], [2.535, 3.349, 7.184], [4.111, 5.93, 5.881], [7.934, 3.705, 10.346], [6.579, 3.515, 7.661], [9.611, 8.383, 10.759], [0.525, 1.193, 9.921], [3.732, 5.486, 11.964], [0.973, 7.377, 13.935], [8.352, 8.541, 9.805], [4.159, 5.885, 7.505], [8.142, 3.76, 7.383], [2.794, 3.078, 8.753], [10.37, 3.516, 11.97], [2.759, 4.346, 11.317], [0.093, 4.364, 14.726], [8.94, 2.442, 6.782], [2.239, 0.499, 6.068], [9.228, 8.556, 6.725], [8.087, 7.658, 5.955], [5.133, 6.892, 8.348], [8.111, 5.044, 6.358], [3.501, 2.99, 5.919], [4.367, 2.756, 8.952], [4.866, 2.257, 6.409], [0.013, 2.166, 11.102], [2.849, 6.98, 5.562], [6.486, 4.306, 10.784], [3.508, 9.333, 8.243], [3.264, 0.193, 7.349], [6.653, 6.576, 7.899], [2.259, 8.384, 7.78], [7.421, 7.324, 10.312], [0.248, 5.93, 14.118], [1.259, 4.354, 11.914], [4.463, 9.814, 11.219], [0.204, 7.961, 6.267], [2.508, 4.361, 9.698], [7.677, 2.08, 10.484], [6.173, 6.392, 12.526], [9.623, 10.077, 12.822], [5.018, 8.452, 14.496], [8.663, 4.085, 8.894], [6.757, 0.816, 10.065], [3.591, 9.65, 9.841], [9.048, 4.243, 11.396], [6.017, 7.169, 11.073], [1.862, 1.839, 9.273], [1.932, 1.133, 16.714], [9.102, 10.183, 6.472], [2.8, 1.732, 5.137], [9.939, 0.973, 8.702], [10.376, 8.07, 23.437], [5.41, 8.11, 19.55], [8.476, 3.007, 19.118], [6.876, 2.822, 23.439], [1.653, 5.034, 20.22], [1.629, 4.115, 23.811], [3.376, 1.347, 22.049], [5.745, 3.753, 13.786], [10.375, 9.321, 21.853], [3.376, 2.821, 23.437], [5.391, 1.37, 18.572], [10.291, 9.14, 19.608], [4.557, 0.373, 17.026], [1.523, 6.43, 18.483], [8.626, 1.676, 23.863], [3.376, 6.598, 22.051], [6.877, 6.597, 22.051], [8.625, 9.365, 23.811], [8.627, 5.485, 22.338], [8.696, 10.436, 20.269], [10.377, 6.599, 22.047], [1.625, 1.674, 23.861], [3.285, 8.852, 19.73], [6.53, 2.616, 17.074], [6.229, 8.016, 16.808], [10.198, 4.043, 19.753], [3.376, 8.071, 23.438], [5.126, 1.675, 23.863], [1.482, 7.878, 20.017], [10.49, 0.035, 18.131], [10.376, 1.348, 22.05], [3.363, 1.989, 18.973], [2.607, 7.487, 14.089], [5.127, 6.925, 23.863], [5.836, 3.986, 15.753], [6.875, 9.32, 21.854], [10.375, 4.072, 21.857], [5.158, 0.075, 20.115], [6.019, 9.889, 15.938], [7.068, 9.323, 19.684], [6.878, 8.07, 23.438], [0.314, 8.025, 17.732], [3.41, 7.183, 18.476], [5.122, 4.116, 23.812], [8.623, 4.117, 23.813], [4.0, 3.006, 15.874], [6.876, 1.348, 22.051], [5.472, 2.933, 19.788], [8.629, 6.924, 23.863], [5.126, 0.234, 22.338], [4.606, 5.491, 16.39], [1.644, 0.02, 20.232], [3.376, 4.071, 21.853], [3.543, 3.892, 19.781], [7.001, 4.273, 19.66], [1.625, 0.235, 22.336], [5.023, 5.342, 19.993], [5.126, 5.485, 22.339], [5.126, 9.365, 23.811], [8.625, 0.236, 22.338], [6.876, 4.07, 21.855], [2.718, 4.524, 18.072], [5.322, 6.732, 18.05], [1.624, 9.365, 23.809], [6.918, 5.436, 18.01], [8.605, 5.29, 20.322], [3.376, 9.319, 21.854], [10.376, 2.821, 23.439], [1.139, 9.602, 16.542], [1.625, 5.485, 22.339], [1.625, 6.925, 23.863], [6.929, 0.042, 18.012], [3.792, 3.116, 11.713], [0.629, 2.494, 18.914], [5.51, 8.624, 11.495], [10.292, 5.368, 18.302], [0.164, 8.36, 15.013], [2.559, 9.669, 18.094], [6.483, 7.114, 14.274], [1.577, 3.896, 15.184], [8.858, 6.485, 16.862], [7.914, 8.15, 14.499], [3.595, 1.196, 15.65], [9.482, 4.293, 15.905], [2.792, 4.766, 16.268], [4.955, 0.598, 14.646], [5.196, 4.273, 12.153], [10.21, 0.251, 15.582], [7.734, 0.171, 15.333], [1.737, 1.095, 18.624], [1.842, 6.252, 16.44], [8.897, 1.719, 17.123], [9.166, 9.725, 14.522], [8.546, 8.111, 19.118], [10.111, 3.328, 13.556]]}, "structure_after_r2SCAN": {"cell_angstrom": [10.5, 10.5, 29.0], "elements": "O O Si O O O O O O O Si O O O Si Si O O Si Si O O Si Si O O Si O Si Si O Si Si Si Si Si O Si Si O Si O Si O O O O O Si O O O O O O Si O O O O O O O Si O O Si O O O O O Hf O O Hf O O O O O Hf Hf Hf O Hf O O O O Hf O O O Hf O O Hf Hf O O O O O O O Hf O O O Hf Hf Hf O O O O O O O O Hf O O O Hf Hf Hf O Hf O Hf O O Hf O O O O Hf Hf Hf O O O O O O O O Ti O Pr O Ti O Ti O Ti O O Ti O Pr Ti O O", "tags": "01011101001011010000100101111100011100000000010100001111011111011111100021121221221111222221221111221121121221112112212122112112122221121122122111111111111111111111111", "positions_angstrom": [[8.918, 8.432, 8.315], [3.484, 9.876, 12.435], [9.775, 1.052, 7.082], [7.67, 10.03, 10.06], [0.894, 8.212, 12.413], [5.467, 0.714, 10.999], [4.837, 8.443, 7.913], [7.426, 5.986, 15.027], [6.283, 1.078, 8.529], [0.777, 1.049, 6.494], [0.09, 9.335, 11.594], [5.702, 6.305, 5.485], [0.907, 10.328, 10.62], [4.987, 6.68, 9.934], [7.134, 6.383, 6.357], [3.554, 9.115, 13.874], [3.78, 4.45, 5.23], [2.109, 9.531, 5.369], [1.842, 8.138, 6.211], [5.511, 2.351, 7.884], [2.855, 10.152, 14.916], [2.535, 3.349, 7.184], [4.111, 5.93, 5.881], [7.959, 3.762, 10.351], [6.579, 3.515, 7.661], [9.641, 8.422, 10.722], [0.536, 1.234, 9.895], [3.727, 5.619, 11.943], [1.042, 7.564, 13.887], [8.361, 8.594, 9.8], [4.159, 5.885, 7.505], [8.142, 3.76, 7.383], [2.794, 3.078, 8.753], [10.426, 3.581, 11.938], [2.805, 4.444, 11.299], [0.298, 4.515, 14.656], [8.94, 2.442, 6.782], [2.239, 0.499, 6.068], [9.228, 8.556, 6.725], [8.087, 7.658, 5.955], [5.133, 6.892, 8.348], [8.111, 5.044, 6.358], [3.501, 2.99, 5.919], [4.367, 2.756, 8.952], [4.866, 2.257, 6.409], [0.054, 2.213, 11.088], [2.849, 6.98, 5.562], [6.529, 4.429, 10.744], [3.508, 9.333, 8.243], [3.264, 0.193, 7.349], [6.653, 6.576, 7.899], [2.259, 8.384, 7.78], [7.412, 7.407, 10.324], [0.298, 6.119, 14.123], [1.29, 4.451, 11.861], [4.471, 9.942, 11.15], [0.204, 7.961, 6.267], [2.547, 4.38, 9.683], [7.685, 2.149, 10.491], [6.14, 6.551, 12.546], [9.736, 10.268, 12.637], [5.082, 8.747, 14.364], [8.663, 4.085, 8.894], [6.79, 0.876, 10.059], [3.591, 9.732, 9.801], [9.078, 4.286, 11.402], [6.0, 7.273, 11.072], [1.867, 1.858, 9.25], [2.158, 1.53, 16.437], [9.102, 10.183, 6.472], [2.8, 1.732, 5.137], [9.939, 0.973, 8.702], [10.7, 8.454, 23.149], [5.746, 8.466, 19.219], [8.826, 3.36, 18.871], [7.199, 3.207, 23.152], [1.988, 5.42, 19.936], [1.952, 4.5, 23.524], [3.699, 1.731, 21.762], [6.009, 3.966, 13.678], [10.698, 9.706, 21.566], [3.7, 3.205, 23.15], [5.69, 1.724, 18.276], [10.603, 9.521, 19.348], [4.837, 0.708, 16.739], [1.872, 6.806, 18.266], [8.95, 2.061, 23.576], [3.699, 6.982, 21.764], [7.201, 6.981, 21.764], [8.948, 9.75, 23.524], [8.95, 5.869, 22.051], [9.009, 10.789, 19.987], [10.7, 6.984, 21.76], [1.948, 2.059, 23.574], [3.597, 9.282, 19.433], [6.834, 2.974, 16.912], [6.494, 8.274, 16.446], [10.507, 4.421, 19.484], [3.7, 8.456, 23.151], [5.449, 2.059, 23.575], [1.837, 8.267, 19.776], [10.771, 0.449, 17.908], [10.699, 1.733, 21.763], [3.693, 2.367, 18.65], [2.671, 7.738, 14.02], [5.45, 7.309, 23.576], [6.175, 4.358, 15.588], [7.199, 9.705, 21.567], [10.699, 4.456, 21.569], [5.466, 0.43, 19.836], [6.212, 10.216, 15.587], [7.382, 9.696, 19.393], [7.201, 8.454, 23.151], [0.635, 8.4, 17.528], [3.702, 7.665, 18.102], [5.445, 4.5, 23.524], [8.946, 4.501, 23.526], [4.324, 3.352, 15.741], [7.2, 1.732, 21.764], [5.782, 3.271, 19.547], [8.952, 7.309, 23.576], [5.449, 0.619, 22.051], [4.907, 5.94, 15.926], [1.983, 0.41, 19.96], [3.699, 4.456, 21.566], [3.876, 4.233, 19.515], [7.321, 4.595, 19.367], [1.948, 0.62, 22.048], [5.333, 5.713, 19.705], [5.449, 5.87, 22.051], [5.449, 9.75, 23.524], [8.948, 0.62, 22.051], [7.199, 4.454, 21.568], [3.205, 4.998, 17.806], [5.58, 7.072, 17.787], [1.948, 9.75, 23.522], [7.164, 5.734, 17.69], [8.889, 5.667, 20.027], [3.7, 9.704, 21.566], [10.7, 3.205, 23.152], [1.337, 9.968, 16.319], [1.949, 5.87, 22.051], [1.948, 7.309, 23.576], [7.208, 0.372, 17.724], [3.869, 3.258, 11.747], [1.032, 2.925, 18.708], [5.484, 8.734, 11.433], [10.628, 5.766, 18.061], [0.195, 8.582, 14.905], [2.81, 10.091, 17.825], [6.582, 7.375, 14.281], [1.852, 4.178, 14.984], [9.178, 6.846, 16.673], [7.901, 8.578, 14.244], [3.832, 1.587, 15.416], [9.755, 4.354, 15.889], [3.095, 5.156, 15.975], [5.116, 0.922, 14.349], [5.267, 4.456, 12.117], [10.393, 0.548, 15.349], [7.906, 0.597, 15.06], [2.049, 1.487, 18.338], [2.042, 6.546, 16.203], [9.152, 2.077, 16.84], [9.275, 10.035, 14.339], [8.848, 8.48, 18.787], [10.248, 3.44, 13.545]]}, "notes_on_the_results": {"known_limit": "Where our DFT code holds a lanthanide's 4f shell in the core, it uses pslibrary's PAW files with an added f projector. That projector was set by agreement with VASP, so a repeat in VASP isn't wholly independent. "}, "run_times": ["melt and quench of 2 cells with the learned potential PET-MAD, 64 runs (167 atoms): 2,218 to 6,392 s each on 4 vCPUs (AMD EPYC, Intel Xeon).", "r²SCAN relaxation in our DFT code, 128 runs (167 atoms): 130 to 1,013 s each on 16 vCPUs (AMD EPYC, Intel Xeon).", "HSE06 single point in our DFT code, 4 runs (167 atoms): 500 to 757 s each on 16 vCPUs (AMD EPYC)."]}